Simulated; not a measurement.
{"formula": "Na3BiO3", "space_group": "I-43m", "property": "band gap under pressure", "method": {"name": "r²SCAN, from cells of slightly less and more volume with the shape and atoms relaxed, at 0 K", "program": "dft", "known_error": "In our tests of r²SCAN on nine mostly stiff crystals without moments, the gap's dE/d ln V was on average 1.0 eV from the measured one and its dE/dP 7 meV per GPa, though a soft crystal's error per GPa can be many times that."}, "notes": ["The slopes leave out spin–orbit coupling, which can change them.", "The remaining notes are on the crystal's structure and ground state.", "With spin–orbit coupling a gap in r²SCAN is usually too narrow, so it needn't be nearer the real one than the gap without."], "caution": "Some of these results are doubtful; see the notes after them.", "values": {"gap_slope_with_pressure_meV_per_GPa": -12.1, "gap_slope_with_log_volume_eV": 0.55, "least_direct_gap_slope_with_log_volume_eV": 0.37, "hydrostatic_bulk_modulus_GPa": 45.0}, "structure": {"cell": {"a": 9.606}, "sites": [["Na", "24g", 0.1229, 0.1229, 0.4021], ["Bi", "8c", 0.3575, 0.3575, 0.3575], ["O", "24g", 0.1289, 0.1289, 0.6436]], "relaxed_in": "r²SCAN", "starting_structure": "a calculated one from the Materials Project"}, "ground_state": {"method": "r²SCAN", "program": "dft", "energy_above_hull_meV_per_atom": 0, "band_gap_eV": 3.42, "band_gap_with_spin_orbit_eV": 3.25, "magnetic_order": "none"}, "notes_on_the_results": {"notes": ["With 2% less and more volume (steps of 0.02 in ln V), and the shape and atoms relaxed, the pressure changes by +0.95 and −0.85 GPa, which is a bulk modulus of 45.0 GPa.", "The r²SCAN gap changes by −10 meV when squeezed and by +11 meV when stretched, so dE/d ln V is 0.55 eV and dE/dP is −12.1 meV per GPa.", "The least direct gap changes by −7 meV when squeezed and by +8 meV when stretched, so its dE/d ln V is 0.37 eV and its dE/dP is −8.3 meV per GPa.", "A slope of under 1 eV in the volume is within the method's error, so even its sign is unsure.", "The remaining notes are on the crystal's structure and ground state.", "Learned potentials relaxed some other structures of this formula and put them higher, and DFT didn't calculate them, so one may still be lower.", "Without spin–orbit coupling, a wide gap in r²SCAN of an oxide of Bi is typically within about 10% of the measured edge of absorption."]}, "run_times": {"this_property": ["r²SCAN relaxation in a fixed cell, 3 runs (28 atoms, 5×5×5 k-mesh): from 11 s (1 step) to 27 s (4 steps) on 16 vCPUs (AMD EPYC), summing to 62 s.", "r²SCAN single point with band energies, 3 runs (28 atoms, 3×3×3 k-mesh, bands at 9 k-points): 16 to 23 s each on 4 vCPUs (AMD EPYC), summing to 61 s.", "Together these used 21 vCPU-minutes."]}}